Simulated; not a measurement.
{"formula": "CsLi2Cl3", "space_group": "Pbcn", "property": "relaxed structure and formation energy", "method": {"name": "r²SCAN+rVV10", "program": "dft", "known_error": "On compounds with a large volume per atom in our tests, it missed measured formation enthalpies by 0.06 eV per atom and volumes by 1.7% on average. Its competing phases and elements may have used any of our builds. Put on one zero, their energies agreed within 0.13 meV per atom in nine of ten, but about one magnetic run in fifty ended in another state."}, "notes": ["A learned potential took the relaxation's first steps, and DFT finished it. No distortion of lower symmetry was looked for, except any that an order of spins or orbitals brings, so the crystal may be unstable against one.", "The hull is built from a list of measured and predicted phases of these elements, in the same method. Most of those were relaxed by a learned potential and then loosely by DFT, which in a few left the potential's cell as it was.", "A label such as Cl1 counts that element's sites, in the structure's order.", "The formation energy is relative to bcc Cs, bcc Li and Cl₂ molecules.", "The gap of a halide in r²SCAN+rVV10 is typically 25 to 35% too narrow, by our tests."], "structure": {"cell": {"a": 12.282, "b": 7.302, "c": 6.75}, "sites": [["Cs", "4c", 0, 0.1893, 0.25], ["Li", "8d", 0.1864, 0.3526, 0.7378], ["Cl", "4c", 0, 0.6786, 0.25], ["Cl", "8d", 0.2436, 0.0992, 0.5557]], "relaxed_in": "r²SCAN+rVV10", "before_relaxation": {"source": "a calculated one from the Materials Project", "space_group": "Pbcn", "cell": {"a": 12.408, "b": 7.375, "c": 6.8}, "sites": [["Cs", "4c", 0, 0.1936, 0.25], ["Li", "8d", 0.1858, 0.3509, 0.7385], ["Cl", "4c", 0, 0.6846, 0.25], ["Cl", "8d", 0.247, 0.1004, 0.5585]]}}, "values": {"formation_energy_eV_per_atom": -2.198, "energy_above_hull_meV_per_atom": 1, "cohesive_energy_eV_per_atom": 3.52, "band_gap_eV": 6.2, "gap_is_direct": true, "least_direct_gap_eV": 6.2, "density_g_per_cm3": 2.78, "volume_Å3_per_atom": 25.22, "magnetic_order": "none", "dimensions_of_bonding": 3, "is_polar": false, "nearest_neighbours_Å": {"Li–Cl": 2.3, "Cs–Cl": 3.51}, "neighbours": {"Cs": "10 Cl at 3.51 to 3.89 Å and 2 Li at 3.87 Å", "Li": "4 Cl (1 at 2.30, 1 at 2.33 and 2 at 2.34 Å) [LiCl₄ tetrahedron, angles 103 to 120°]", "Cl1": "2 Li at 2.30 Å (169° apart) and 4 Cs (2 at 3.51, 1 at 3.57 and 1 at 3.73 Å)", "Cl2": "3 Li (1 at 2.33 and 2 at 2.34 Å) and 3 Cs (1 at 3.69, 1 at 3.74 and 1 at 3.89 Å)"}, "shortest_distances_of_other_pairs_Å": {"Li–Li": 3.97}, "lowest_mixture_of_other_formulas": [{"formula": "Cs3Li2Cl5", "space_group": "Imm2", "share_of_atoms": 0.556, "formation_energy_eV_per_atom": -2.257, "structure_is_from": "the Materials Project"}, {"formula": "LiCl", "space_group": "Fm-3m", "share_of_atoms": 0.444, "formation_energy_eV_per_atom": -2.126, "structure_is_from": "the Materials Project"}], "energy_above_that_mixture_meV_per_atom": 1}, "notes_on_the_results": {"notes": ["Through its 4 Cl, Li shares corners with 7 Li (Li–Cl–Li 116 to 169°). That count leaves out Cs.", "Another structure of this formula, one from the Materials Project in space group Immm, lies 4 meV per atom above the crystal, which counts as a tie, and its volume is about 5% smaller.", "No moments survive from a start with parallel spins.", "The band gap is direct, at Γ."]}, "run_times": {"relaxation_and_ground_state": ["r²SCAN+rVV10 single point, 2 runs (24 atoms): 9 s (64 k-points) and 10 s (18 k-points, spin-polarised) on 16 vCPUs (AMD EPYC).", "r²SCAN+rVV10 relaxation (24 atoms, 18 k-points, 5 steps): 9 s on 16 vCPUs (AMD EPYC).", "r²SCAN+rVV10 single point with band energies (24 atoms, 18 k-points, bands at 54 k-points): 18 s on 16 vCPUs (AMD EPYC).", "r²SCAN+rVV10 single point with band energies (24 atoms, 18 k-points, bands at 4 k-points): 10 s on 4 vCPUs (AMD EPYC).", "Together these used 13 vCPU-minutes."]}}